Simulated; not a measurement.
{"material": "A free film of cubic (fluorite, Fm-3m) CeO2 with (111) faces, 5 layers of cations thick, at +2% biaxial strain, bare", "series": ["A free film of cubic (fluorite, Fm-3m) CeO2 with (111) faces, 5 layers of cations thick, bare. What changes is the strain."], "method": "Plane-wave PAW DFT in VASP 6.6.1, with static nuclei and a 600 eV cutoff, on a neutral periodic film of Ce20O40 with 14 Å of vacuum and a dipole correction. It was cut from the crystal's r²SCAN+rVV10 structure (indexed on a cell of 5.427, 5.427 and 5.427 Å at 90.0°, 90.0° and 90.0°), with a face of 7.828 × 7.828 Å at 60.0°. Energies are on a 1×2 k-mesh that is shifted off Γ. Levels are on a 2×2 one with Γ, which can miss a band's edge, and so are HSE06's energies, as differences from r²SCAN+rVV10's. One-shot HSE06 is HSE06's energy and levels on r²SCAN+rVV10's orbitals, without self-consistency. There is no vibrational energy, substrate or electrode. The learned potential PET-MAD, with an electrostatic term of ours, relaxed 268 arrangements of a face on 1 cut between the layers of cations, with the inside held, and then 10 whole films. It also relaxed 4 starts made from the forms that like films take at another thickness or strain, in a smaller cell or in a like compound. With steps from PET-MAD, r²SCAN+rVV10 relaxed 1 structure. No larger cell was searched, and no other phase unless this film or a like one fell into it. Every atom was free, with no symmetry. The other functionals' values are single points on that structure and on its crystal's. By our own marks, a film keeps its phase if at most a twentieth of its middle layers' bonds break, as few are new, and as vectors they lie within 0.35 Å of the crystal's on average. A bond that moves by over 1.2 Å counts as broken.", "known_errors": ["r²SCAN+rVV10's bare surface energies, as means over Wulff shapes, against 17 measured on oxides, nearly all by calorimetry on powders: 28% off on average (our mark is 25%), and 7 are too large in size; the changes between them are 79% off (mark 50%), and 37 of 49 go the right way. This missed our marks. The measurements disagree too: monoclinic ZrO2 has 3.45 J/m² by its heat of solution (Radha et al., 2009), and 1.93 by that of adsorbing water (Drazin and Castro, 2015).", "r²SCAN+rVV10's shifts of the outer atoms, against 18 from diffraction on TiO2, Al2O3, MgO and ZnO: 64% off on average (our mark is 40%), and 12 are too large in size; 16 of 18 have the right sign. This missed our marks.", "The crystals' ionisation energies in HSE06, one-shot or self-consistent, against 9 from photoemission on oxides and GaN: 7% off on average (our mark is 10%), and 3 are too large in size; the changes between them are 71% off (mark 50%), and 24 of 27 go the right way. This missed our marks.", "A search with twice the effort, from another seed, found a lower form, by over 0.02 J/m², in 0 of 40 bare films that keep their phase. The largest gain was 0.00 J/m², or 0% of their mean surface energy.", "The records give the forms so found, but a film with no such start may have missed as much.", "In PBEsol, Quantum ESPRESSO's energies for each area differ from VASP's by 1.1% on average, in 82 of our bare films.", "On average over the 20 of our bare CeO2 films that had both, one-shot HSE06 differs from self-consistent HSE06 by 1.1% in the energy for each area, -0.05 eV (-0.7%) in the ionisation energy and +1.02 eV (+32.1%) in the gap."], "thickness_at_the_crystal's_density_nm": 1.53, "r²SCAN+rVV10_phase": "Of the 64 bonds that its middle has as cut, it has broken 0, and it has made 0 new. As vectors they lie 0.00 Å from the crystal's. The coordination there is 7.9. So it keeps its phase.", "energies": {"about": "The film's energy over that of its crystal under the same strain, for the area of its two faces, so it's their mean.", "surface_energy_J_per_m2": {"r²SCAN+rVV10": 1.157, "r²SCAN": 0.95, "PBEsol": 0.933, "LDA": 1.122, "one-shot HSE06": 0.939, "spread_as_percent_of_the_main_value": 19}, "the_compound's_usual_phase": "cubic (fluorite, Fm-3m)", "the_film's_energy_over_that_phase's_crystal_meV_per_cation": {"r²SCAN+rVV10": 406.0, "r²SCAN": 331.3, "PBEsol": 342.0, "LDA": 421.4, "one-shot HSE06": 345.5}, "its_own_crystal's_part_of_that_meV_per_cation": {"r²SCAN+rVV10": 22.9, "r²SCAN": 16.6, "PBEsol": 32.9, "LDA": 49.8, "one-shot HSE06": 34.6}}, "r²SCAN+rVV10_stress": {"about": "The film's stress beyond its crystal's, as the mean of its two faces. It's positive where a face would shrink, and x is along the cell's first axis.", "surface_stress_N_per_m": {"xx": 3.72, "yy": 3.73, "xy": 0.0}, "the_crystal's_own_GPa": {"xx": 4.42, "yy": 4.42, "xy": -0.01}}, "levels_eV": {"the_top's_vacuum_over_the_bottom's": {"r²SCAN+rVV10": 0.0, "r²SCAN": 0.0, "PBEsol": 0.0, "LDA": 0.0}, "about_the_edges": "Against the vacuum beside each face. The film's own edges are its last filled and first empty levels, wherever in the film they lie. The crystal's edges are those of the bulk, placed by the mean potential at the middle layers' cations, so they leave out surface states and confinement.", "the_film's_own_edges": {"r²SCAN+rVV10": {"top": {"ionisation_energy": 6.4, "electron_affinity": 4.37}, "bottom": {"ionisation_energy": 6.4, "electron_affinity": 4.37}, "gap": 2.03}, "one-shot HSE06": {"top": {"ionisation_energy": 6.95, "electron_affinity": 2.62}, "bottom": {"ionisation_energy": 6.95, "electron_affinity": 2.62}, "gap": 4.33}}, "the_crystal's_edges": {"r²SCAN+rVV10": {"top": {"ionisation_energy": 6.51, "electron_affinity": 4.39}, "bottom": {"ionisation_energy": 6.51, "electron_affinity": 4.39}, "gap": 2.12}, "one-shot HSE06": {"top": {"ionisation_energy": 7.05, "electron_affinity": 2.68}, "bottom": {"ionisation_energy": 7.05, "electron_affinity": 2.68}, "gap": 4.38}}}, "r²SCAN+rVV10_structure": {"about": "Coordinations are Hoppe's effective ones, with their weighted bond lengths. An anion's charge is Bader's, with its hydrogens'. A face's anions are those down to 1.2 Å under its outer layer of cations.", "space_group_within_0.05_A": "P-3m1", "its_cut_leaves_two_like_faces": true, "the_crystal": {"coordination": 7.9, "bond_A": 2.361, "bader_charge_e": 2.39, "anions": ["8 O on 4 cations at 2.36 Å, -1.19 e"]}, "layers_of_cations_from_the_top": {"coordination": [6.9, 7.9, 7.9, 7.9, 6.9], "bond_A": [2.358, 2.358, 2.362, 2.358, 2.358], "bader_charge_e": [2.37, 2.39, 2.39, 2.39, 2.37]}, "spacings_between_them_A": [3.042, 3.067, 3.067, 3.042], "their_changes_from_the_crystal's_percent": [-0.7, 0.1, 0.1, -0.7], "each_face's_anions_and_any_foreign_ones_inside": {"top": ["4 O on 3 cations at 2.37 Å, -1.19 e", "4 O on 4 cations at 2.36 Å, -1.17 e"], "bottom": ["4 O on 3 cations at 2.37 Å, -1.19 e", "4 O on 4 cations at 2.36 Å, -1.17 e"]}, "cell_A": [[7.828, 0.0, 0.0], [3.914, 6.779, 0.0], [0.0, 0.0, 27.7]], "fractional_positions": {"O": "0.9991 0.9998 0.7464; 0.4991 0.0008 0.7464; 0.4994 0.5002 0.7463; 0.9997 0.4993 0.7463; 0.6660 0.6670 0.6928; 0.1660 0.6667 0.6928; 0.1659 0.1662 0.6927; 0.6662 0.1667 0.6927; 0.3326 0.3331 0.6389; 0.8326 0.3336 0.6388; 0.8327 0.8335 0.6388; 0.3327 0.8331 0.6388; 0.9993 0.5000 0.5833; 0.4993 0.4999 0.5833; 0.4993 0.0000 0.5833; 0.9993 0.0001 0.5833; 0.6660 0.6666 0.5274; 0.1660 0.6667 0.5274; 0.1660 0.1667 0.5274; 0.6660 0.1666 0.5274; 0.8326 0.3333 0.4726; 0.3326 0.8333 0.4726; 0.8327 0.8333 0.4726; 0.3326 0.3333 0.4726; 0.4993 0.4999 0.4167; 0.9992 0.5000 0.4167; 0.4993 0.9999 0.4167; 0.9993 0.0001 0.4167; 0.1659 0.6667 0.3612; 0.6660 0.1665 0.3612; 0.1661 0.1668 0.3612; 0.6658 0.6666 0.3611; 0.8329 0.3330 0.3073; 0.3322 0.8335 0.3072; 0.8329 0.8331 0.3072; 0.3326 0.3338 0.3072; 0.4992 0.0001 0.2537; 0.5000 0.5003 0.2536; 0.9990 0.4997 0.2536; 0.9989 0.0001 0.2536", "Ce": "0.3328 0.3326 0.7206; 0.8329 0.3335 0.7205; 0.8329 0.8339 0.7205; 0.3330 0.8327 0.7205; 0.6660 0.6667 0.6107; 0.6660 0.1667 0.6107; 0.1661 0.6665 0.6107; 0.1660 0.1666 0.6107; 0.4994 0.0000 0.5000; 0.4994 0.5000 0.5000; 0.9994 0.0000 0.5000; 0.9994 0.5000 0.5000; 0.8327 0.3333 0.3893; 0.3326 0.8334 0.3893; 0.8326 0.8333 0.3893; 0.3327 0.3334 0.3893; 0.1658 0.6672 0.2795; 0.1659 0.1671 0.2795; 0.6664 0.1663 0.2795; 0.6659 0.6662 0.2794"}}, "run_times": ["a crystal's r²SCAN+rVV10 relaxation in VASP, with steps from PET-MAD (12 atoms): 352 s on 16 vCPUs (AMD EPYC).", "a crystal's r²SCAN+rVV10 relaxation in VASP, with steps from PET-MAD (12 atoms): 613 s on 8 vCPUs (AMD EPYC).", "a search of the faces with the learned potential PET-MAD, 2 runs (60 atoms): 193 to 315 s each on 16 vCPUs (AMD EPYC, Intel Xeon).", "a film's r²SCAN+rVV10 relaxation in VASP, with steps from PET-MAD, 2 runs (60 atoms): 1,516 to 2,151 s each on 16 vCPUs (AMD EPYC).", "relaxations with the learned potential PET-MAD (60 atoms): 60 s on 8 vCPUs (AMD EPYC).", "a film's single points in VASP, in r²SCAN+rVV10, r²SCAN, PBEsol and the LDA, with Bader's charges by critic2 (60 atoms): 1,799 s on 16 vCPUs (AMD EPYC).", "a film's one-shot HSE06 single point in VASP, after one in r²SCAN+rVV10 (60 atoms): 1,048 s on 32 vCPUs (AMD EPYC).", "a crystal's single points in VASP, in r²SCAN+rVV10, r²SCAN, PBEsol and the LDA, with Bader's charges by critic2, 2 runs (12 atoms): 293 to 360 s each on 8 vCPUs (AMD EPYC).", "a crystal's one-shot HSE06 single point in VASP, after one in r²SCAN+rVV10, 3 runs (12 atoms): 158 to 346 s each on 8 vCPUs (AMD EPYC).", "a crystal's single points in VASP, in r²SCAN+rVV10, r²SCAN, PBEsol and the LDA, with Bader's charges by critic2 (12 atoms): 230 s on 16 vCPUs (AMD EPYC)."]}